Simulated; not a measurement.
{"formula": "BaMg3Zn2", "space_group": "P6/mmm", "property": "Bader charges", "method": {"name": "r²SCAN, with Bader's analysis of the density", "program": "our DFT code", "known_error": "In our tests on over 100 crystals, our DFT code's and VASP's mean charges of an element differed by 0.01 e in the median, and by about 0.3 e at most, in perchlorates, where our DFT code's match a calculation with all the electrons."}, "notes": ["Sites are numbered by element in the order of the structure's list, and are given only where an element's atoms differ by 0.05 e or more.", "A Bader charge is not an oxidation state: in a salt it's usually smaller, and in an alloy it also counts how the atoms share the space.", "Our own script averages the atoms' charges, and gives any maximum of the density on a bond between two like atoms of a non-metal or metalloid to those atoms.", "Electrons between the atoms, as in an electride, count as an atom's unless the density has a maximum there."], "structure": {"cell": {"a": 10.539, "c": 4.68}, "sites": [["Ba", "1a", 0, 0, 0], ["Ba", "2d", "1/3", "2/3", 0.5], ["Mg", "3f", 0.5, 0, 0], ["Mg", "6k", 0.2997, 0, 0.5], ["Zn", "6l", 0.1885, 0.377, 0]], "relaxed_in": "r²SCAN", "starting_structure": "a calculated one from the Alexandria database"}, "values": {"mean_charges_e": {"Ba": 1.1, "Mg": 1.07, "Zn": -2.15}, "charges_of_unlike_sites_e": {"Mg1": 0.96, "Mg2": 1.12}, "mean_basin_volumes_Å3": {"Ba": 29.9, "Mg": 12.9, "Zn": 40.8}}, "ground_state": {"method": "r²SCAN", "program": "our DFT code", "energy_above_hull_meV_per_atom": 13, "magnetic_order": "none"}, "run_times": {"this_property": ["Our DFT code, r²SCAN single point with Bader charges (18 atoms, 275 k-points): 13 s on 16 vCPUs (AMD EPYC)."]}}